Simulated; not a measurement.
{"formula": "Rb2MnSnO4", "space_group": "I-4", "property": "refractive index and optical absorption", "method": {"name": "r²SCAN+U by independent particles, moved to HSE06's gap, without excitons, local fields, phonons or spin–orbit coupling", "program": "dft", "known_error": "We have no test on magnets, and in our tests on 54 other crystals with direct gaps over 1.2 eV, it missed the refractive index measured below the gap by 3% on average."}, "notes": ["In a magnet one shift for all transitions is crude, and those within an ion's own shell, which colour many such crystals, are missing.", "The onsets share the error of HSE06's gap. In our tests on eight chalcogenides of divalent manganese, HSE06 missed the measured gap by 0.3 eV on average, and was about 1 eV too narrow in the one oxide.", "The remaining notes are on the crystal's structure and ground state.", "In our tests on oxides of divalent Mn or Ni, the gap in r²SCAN with a U was mostly too narrow, by up to 1.8 eV.", "r²SCAN+U can choose the wrong magnetic order, or give one to a crystal that really has none."], "caution": "Some of these results are doubtful; see the notes after them.", "values": {"refractive_index_at_long_wavelengths": 1.79, "electronic_permittivity": 3.19, "refractive_index_at_589_nm": 1.86, "refractive_index_at_589_nm_by_polarisation": {"across c": 1.85, "along c": 1.86}, "birefringence_at_long_wavelengths": 0.029, "birefringence_at_589_nm": 0.014, "abbe_number": null, "onset_of_direct_absorption_at_1_per_μm_eV": 2.41, "onset_above_band_gap_eV": 0.12, "onset_of_direct_absorption_at_10_per_μm_eV": 4.17, "direct_absorption_at_589_nm_per_μm": 0, "efficiency_of_an_ideal_solar_cell_0.5_μm_thick_by_direct_absorption_percent": 12.7}, "structure": {"cell": {"a": 6.108, "c": 7.983}, "sites": [["Rb", "2a", 0, 0, 0], ["Rb", "2c", 0, 0.5, 0.25], ["Mn", "2b", 0, 0, 0.5], ["Sn", "2d", 0, 0.5, 0.75], ["O", "8g", 0.1352, 0.2627, 0.6202]], "relaxed_in": "r²SCAN+U (U = 1.7 eV on Mn)", "starting_structure": "a calculated one from the Alexandria database"}, "ground_state": {"method": "r²SCAN+U", "program": "dft", "energy_above_hull_meV_per_atom": 30, "magnetic_order": "antiferromagnetic", "kind_of_order_is_decided_in_this_method": false}, "notes_on_the_results": {"notes": ["Every transition is moved up by 0.85 eV, which makes the least direct gap 2.29 eV, as in HSE06. That is also its band gap.", "The transition across r²SCAN+U's least direct gap is weak: its Kane energy 2|p|²/m is 0.35 eV, as a mean over polarisations (0.00 across c and 1.1 along c). No transition at that point up to 3.0 eV higher has a mean Kane energy of 1 eV.", "Some polarisation reaches 1 per μm at 2.31 eV, and at 2.95 eV all of them do, a spread of 0.64 eV. By axis, it is first reached at 2.87 eV across c and 2.31 eV along c.", "Up to 9 eV, the mean ε₂, smoothed by 0.1 eV, has peaks of 0.92 at 4.2 eV, 2.3 at 6.2 eV and 3.0 at 8.1 eV.", "The mean index rises by 0.0591 from 656 to 486 nm, for an Abbe number of 14.5, which doesn't count, since the crystal absorbs at or near those wavelengths.", "Sunlight (AM1.5G) offers 9.1 mA/cm² above the band gap of 2.29 eV, of which a film 500 nm thick on a mirror, with no reflection at its front, absorbs 6.9. With only the radiative loss of a perfect absorber with that gap, a film's efficiency would be 12.7%.", "The order of its spins splits polarisations that the given structure makes alike, so the spread of the onsets is unsure, and the birefringence may owe something to that order.", "The remaining notes are on the crystal's structure and ground state.", "The magnetic order is undecided, since the lowest states are too close to rank with confidence.", "The gap depends on the order: in r²SCAN+U and on the same k-points, another state, with a net moment of 5.0 μB per formula unit, has a gap that is 0.31 eV narrower."]}, "run_times": {"this_property": ["HSE06 single point with band energies (16 atoms, 30 k-points, bands at 4 k-points, spin-polarised): 56 s on 16 vCPUs (Intel Xeon).", "r²SCAN+U single point with independent-particle optics (16 atoms, 144 k-points, 72-point k-mesh for the optics, 140 bands, k·p interpolation between the k-points, spin-polarised): 97 s on 16 vCPUs (Intel Xeon).", "r²SCAN+U single point with independent-particle optics (16 atoms, 144 k-points, 1 k-point for the optics, 33 empty bands, spin-polarised): 35 s on 16 vCPUs (AMD EPYC).", "Together these used 50 vCPU-minutes."]}}